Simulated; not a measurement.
{"formula": "Mn2SnSe4", "space_group": "Pnma", "property": "orbital make-up of the electronic states", "method": {"name": "r²SCAN+rVV10, with Löwdin's projections of the states", "program": "our DFT code", "known_error": "In our tests on 61 crystals, our DFT code and VASP agreed within 0.05 eV on a centre and 1 point on a share nine times in ten, but another choice of orbitals often changes a share by 10 to 60% of itself, and typically moves a centre by 0.1 eV, or by 0.3 for an early metal's d and 0.7 for a metal's p."}, "notes": ["Our DFT code projects the states on free atoms' orbitals, made orthogonal by Löwdin's method, and our own script averages over energy, so counts and shares are approximate.", "A shell's centre is the mean energy of the middle 80% of its filled states, over all its element's atoms, and its marks are the means around their 10% and 90% points. Its count includes its share of the bonds, so a formally empty shell has one too.", "Energies are from the valence-band top, and states are counted down to −12 eV, or −17 for Sn 5s, Sn 5p and Se 4p. A shell may have gaps between its marks, so its centre is a mean and needn't be a level. Weight in a distant band can pull a mark far out, and the centre too.", "The shares of the highest filled and the lowest empty state are means over any states that are degenerate with them. Those within 0.3 eV can differ, since a flatter band nearby can outweigh that state.", "The rest of the states lies in shells that aren't named, such as most elements' outer s, or in no orbital, as between the atoms. Most metals' empty p shells aren't projected on, so their neighbours' counts and shares take in part of that weight.", "These states are calculated without spin–orbit coupling, which would split Se 4p and Sn 5p.", "The remaining notes are on the crystal's structure and ground state.", "Without a U, the gap in r²SCAN+rVV10 of a compound with moments on an open d shell can be several times too narrow.", "r²SCAN+rVV10 can choose the wrong magnetic order, or give one to a crystal that really has none."], "values": {"filled_shells": {"Mn 3d": {"electrons_per_atom": 5.3, "centre_eV": -3.21, "lower_mark_eV": -4.4, "upper_mark_eV": -1.4}, "Sn 5s": {"electrons_per_atom": 1.3, "centre_eV": -8.87, "lower_mark_eV": -14.2, "upper_mark_eV": -5.9}, "Sn 5p": {"electrons_per_atom": 2.1, "centre_eV": null, "lower_mark_eV": null, "upper_mark_eV": -2.5}, "Se 4p": {"electrons_per_atom": 4.8, "centre_eV": -3.15, "lower_mark_eV": -5.5, "upper_mark_eV": -1.1}}, "shares_within_0.3_eV_of_the_valence_band_top_percent": {"Se 4p": 71, "Mn 3d": 26, "Sn 5p": 1, "the rest": 2}, "shares_within_0.3_eV_of_the_conduction_band_bottom_percent": {"Se 4p": 39, "Sn 5s": 25, "Mn 3d": 23, "Sn 5p": 3, "the rest": 10}, "shares_of_the_highest_filled_state_percent": {"Se 4p": 74, "Mn 3d": 24, "the rest": 1}, "shares_of_the_lowest_empty_state_percent": {"Se 4p": 39, "Sn 5s": 27, "Mn 3d": 20, "Sn 5p": 3, "the rest": 11}}, "structure": {"cell": {"a": 13.452, "b": 7.789, "c": 6.496}, "sites": [["Mn", "4a", 0, 0, 0], ["Mn", "4c", 0.2309, 0.25, 0.5009], ["Sn", "4c", 0.4116, 0.25, 0.0801], ["Se", "4c", 0.081, 0.25, 0.244], ["Se", "4c", 0.4078, 0.25, 0.694], ["Se", "8d", 0.1701, 0.0019, 0.7626]], "relaxed_in": "r²SCAN+rVV10", "starting_structure": "a calculated one from the Materials Project"}, "ground_state": {"method": "r²SCAN+rVV10", "program": "our DFT code", "energy_above_hull_meV_per_atom": 35, "magnetic_order": "antiferromagnetic"}, "notes_on_the_results": {"notes": ["Part of Sn 5p lies far down, among the s bands, which pull its lower mark down to −13.4 eV, and can pull its centre too, which comes out at −6.10 eV, so neither is given as a value."]}, "run_times": {"this_property": ["Our DFT code, r²SCAN+rVV10 single point with density of states (28 atoms, 60 k-points, 315-point k-mesh for the density of states, spin-polarised): 7.2 min on 16 vCPUs (AMD EPYC)."]}}